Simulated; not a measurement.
{"formula": "La2Mg4NiRh", "space_group": "Amm2", "property": "plasma frequency and Fermi velocity", "method": {"name": "r²SCAN", "program": "The DFT code and BoltzTraP2 26.3.1", "known_error": "In our tests on 28 metals, its plasma frequencies missed the measured ones by 13% in the median and were mostly too high, most of all in the magnets Fe and FeSn, at 1.7 and 2.6 times the measured."}, "notes": ["BoltzTraP2 interpolated the bands from 535 irreducible k-points. The sums over the Fermi surface are at 300 K, without spin–orbit coupling. The plasma frequency is Drude's, unscreened. All electrons are taken to have one mean free path λ, which isn't calculated. Correlations that make electrons heavier are left out."], "values": {"plasma_frequency_eV": 3.29, "rms_fermi_velocity_1e5_m_per_s": 3.88, "resistivity_times_mean_free_path_1e-16_ohm_m2": 18.6, "lowest_plasma_frequency_eV": 2.5, "highest_plasma_frequency_eV": 3.95, "resistivity_times_mean_free_path_along_best_axis_1e-16_ohm_m2": 13.0, "resistivity_times_mean_free_path_along_worst_axis_1e-16_ohm_m2": 31.6}, "structure": {"cell": {"a": 8.246, "b": 4.32, "c": 10.179}, "sites": [["La", "2a", 0, 0, 0], ["La", "2b", 0.5, 0, 0.1113], ["Mg", "4c", 0.1933, 0, 0.7138], ["Mg", "4c", 0.3023, 0, 0.3975], ["Ni", "2a", 0, 0, 0.2736], ["Rh", "2b", 0.5, 0, 0.846]], "relaxed_in": "r²SCAN", "starting_structure": "a calculated one from the Open Quantum Materials Database"}, "ground_state": {"method": "r²SCAN", "program": "dft", "energy_above_hull_meV_per_atom": 0, "magnetic_order": "none"}, "notes_on_the_results": {"notes": ["The plasma frequency is 3.95 eV along b, 3.28 along a and 2.50 along c, with a root mean square of 3.29. On their own k-mesh, these sums have 0.63 states per eV and atom at the Fermi level.", "The resistivity times λ is 13.0 × 10⁻¹⁶ Ω m² along b, 19.2 along a and 31.6 along c, with a harmonic mean of 18.6."]}, "run_times": {"this_property": ["r²SCAN single point with band energies (8 atoms, 240 k-points, bands at 90 k-points): 30 s on 4 vCPUs (AMD EPYC).", "r²SCAN single point with band energies, 4 runs (8 atoms, 240 k-points): from 14 s (bands at 535 k-points) to 21 s (bands at 320 k-points) on 16 vCPUs (AMD EPYC), summing to 69 s.", "BoltzTraP2, band interpolation and Boltzmann transport, 3 runs (8 atoms, 5 bands): from 2 s (90 irreducible k-points) to 3 s (535 irreducible k-points) on 4 vCPUs (AMD EPYC), summing to 8 s.", "Together these used 21 vCPU-minutes."]}}